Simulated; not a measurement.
{"formula": "LiBaSb", "space_group": "P6_3/mmc", "property": "orbital make-up of the electronic states", "method": {"name": "r²SCAN+rVV10, with Löwdin's projections of the states", "program": "our DFT code", "known_error": "In our tests on 61 crystals, our DFT code and VASP agreed within 0.05 eV on a centre and 1 point on a share nine times in ten, but another choice of orbitals often changes a share by 10 to 60% of itself, and typically moves a centre by 0.1 eV, or by 0.3 for an early metal's d and 0.7 for a metal's p."}, "notes": ["Our DFT code projects the states on free atoms' orbitals, made orthogonal by Löwdin's method, and our own script averages over energy, so counts and shares are approximate.", "A shell's centre is the mean energy of the middle 80% of its filled states, over all its element's atoms, and its marks are the means around their 10% and 90% points. Its count includes its share of the bonds, so a formally empty shell has one too.", "Energies are from the valence-band top, and states are counted down to −17 eV. A shell may have gaps between its marks, so its centre is a mean and needn't be a level. Weight in a distant band can pull a mark far out, and the centre too.", "The shares of the highest filled and the lowest empty state are means over any states that are degenerate with them. Those within 0.3 eV can differ, since a flatter band nearby can outweigh that state.", "The rest of the states lies in shells that aren't named, such as most elements' outer s, or in no orbital, as between the atoms. Most metals' empty p shells aren't projected on, so their neighbours' counts and shares take in part of that weight.", "The empty d shell of Ba is projected on for the shares, and not for the counts.", "The d shell of Ba is wide enough to take in part of the neighbours' states, so its weight in the filled states can be too high.", "These states are calculated without spin–orbit coupling, which would split Ba 5p and Sb 5p.", "The remaining notes are on the crystal's structure and ground state.", "Without spin–orbit coupling, a narrow gap in r²SCAN+rVV10 of a compound of Sb, Te, Hg or Tl can be too wide as well as too narrow.", "With spin–orbit coupling a gap in r²SCAN+rVV10 is usually too narrow, so it needn't be nearer the real one than the gap without."], "values": {"filled_shells": {"Ba 5p": {"electrons_per_atom": 6.0, "centre_eV": -13.41, "lower_mark_eV": -13.5, "upper_mark_eV": -13.3}, "Sb 5s": {"electrons_per_atom": 1.7, "centre_eV": -8.07, "lower_mark_eV": -8.3, "upper_mark_eV": -7.9}, "Sb 5p": {"electrons_per_atom": 4.9, "centre_eV": -1.23, "lower_mark_eV": -2.1, "upper_mark_eV": -0.7}}, "shares_within_0.3_eV_of_the_valence_band_top_percent": {"Sb 5p": 87, "Ba 5d": 9, "the rest": 4}, "shares_within_0.3_eV_of_the_conduction_band_bottom_percent": {"Ba 5d": 85, "Sb 5p": 4, "the rest": 10}, "shares_of_the_highest_filled_state_percent": {"Sb 5p": 96, "the rest": 4}, "shares_of_the_lowest_empty_state_percent": {"Ba 5d": 87, "Sb 5p": 1, "the rest": 12}}, "structure": {"cell": {"a": 4.905, "c": 9.107}, "sites": [["Li", "2c", "1/3", "2/3", 0.25], ["Ba", "2a", 0, 0, 0], ["Sb", "2d", "1/3", "2/3", 0.75]], "relaxed_in": "r²SCAN+rVV10", "starting_structure": "a measured one from the Crystallography Open Database"}, "ground_state": {"method": "r²SCAN+rVV10", "program": "our DFT code", "energy_above_hull_meV_per_atom": 0, "magnetic_order": "none"}, "notes_on_the_results": {"notes": ["The highest energy at which Ba 5p holds most of the states is −13.25 eV, and the next band begins 4.65 eV above that."]}, "run_times": {"this_property": ["Our DFT code, r²SCAN+rVV10 single point with density of states, 2 runs (6 atoms, 108 k-points, 1,014-point k-mesh for the density of states): 7 s each on 16 vCPUs (AMD EPYC).", "Of these, the runs added for the analysis of the shells (methods run: r²SCAN+rVV10) used 1.9 vCPU-minutes.", "Of these, the runs added for the analysis of the band edges (methods run: r²SCAN+rVV10) used 1.9 vCPU-minutes.", "A calculation may also rest on runs that weren't added for it."]}}